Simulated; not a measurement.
{"formula": "Rb2Cu2PuSe4", "space_group": "C2/m", "property": "orbital make-up of the electronic states", "method": {"name": "r²SCAN+rVV10, with Löwdin's projections of the states", "program": "our DFT code", "known_error": "In our tests on 61 crystals, our DFT code and VASP agreed within 0.05 eV on a centre and 1 point on a share nine times in ten, but another choice of orbitals often changes a share by 10 to 60% of itself, and typically moves a centre by 0.1 eV, or by 0.3 for an early metal's d and 0.7 for a metal's p."}, "notes": ["Our DFT code projects the states on free atoms' orbitals, made orthogonal by Löwdin's method, and our own script averages over energy, so counts and shares are approximate.", "A shell's centre is the mean energy of the middle 80% of its filled states, over all its element's atoms, and its marks are the means around their 10% and 90% points. Its count includes its share of the bonds, so a formally empty shell has one too.", "Energies are from the valence-band top, and states are counted down to −12 eV, or −17 for Rb 4p, Pu 6d and Se 4p. A shell may have gaps between its marks, so its centre is a mean and needn't be a level. Weight in a distant band can pull a mark far out, and the centre too.", "In reality the 5f states of Pu are much changed by spin–orbit coupling and by correlation, which are left out, so their figures are only a rough guide.", "The shares of the highest filled and the lowest empty state are means over any states that are degenerate with them. Those within 0.3 eV can differ, since a flatter band nearby can outweigh that state.", "The rest of the states lies in shells that aren't named, such as most elements' outer s, or in no orbital, as between the atoms. Most metals' empty p shells aren't projected on, so their neighbours' counts and shares take in part of that weight.", "The d shell of Pu is wide enough to take in part of the neighbours' states, so its weight in the filled states can be too high.", "These states are calculated without spin–orbit coupling, which would split Rb 4p and Se 4p.", "The remaining notes are on the crystal's structure and ground state.", "A partly filled 5f shell has several states in r²SCAN, and a calculation can end in one that is up to 0.1 eV per atom above the lowest, with another gap and another ranking of the magnetic orders.", "r²SCAN puts the filled 5f levels of plutonium too high and the empty ones too low, so the real gap may be much wider than r²SCAN's.", "r²SCAN+rVV10 can choose the wrong magnetic order, or give one to a crystal that really has none."], "caution": "The crystal's structure or ground state is in some doubt; see the notes after the results.", "values": {"filled_shells": {"Rb 4p": {"electrons_per_atom": 6.0, "centre_eV": -11.44, "lower_mark_eV": -11.8, "upper_mark_eV": -11.3}, "Cu 3d": {"electrons_per_atom": 9.7, "centre_eV": -2.0, "lower_mark_eV": -3.4, "upper_mark_eV": -0.8}, "Pu 6d": {"electrons_per_atom": 2.4, "centre_eV": null, "lower_mark_eV": null, "upper_mark_eV": -1.3}, "Pu 5f": {"electrons_per_atom": 5.2, "centre_eV": -1.45, "lower_mark_eV": -2.6, "upper_mark_eV": -0.5}, "Se 4p": {"electrons_per_atom": 4.8, "centre_eV": -2.81, "lower_mark_eV": -4.5, "upper_mark_eV": -0.8}}, "shares_within_0.3_eV_of_the_valence_band_top_percent": {"Se 4p": 36, "Cu 3d": 36, "Pu 5f": 23, "Pu 6d": 2, "the rest": 3}, "shares_within_0.3_eV_of_the_conduction_band_bottom_percent": {"Pu 5f": 70, "Se 4p": 19, "Cu 3d": 6, "Pu 6d": 1, "the rest": 3}, "shares_of_the_highest_filled_state_percent": {"Se 4p": 48, "Cu 3d": 44, "Pu 6d": 7, "the rest": 1}, "shares_of_the_lowest_empty_state_percent": {"Pu 5f": 79, "Se 4p": 13, "Cu 3d": 5, "the rest": 3}}, "structure": {"cell": {"a": 14.933, "b": 4.112, "c": 8.003, "beta": 109.1}, "sites": [["Rb", "4i", 0.1357, 0, 0.5603], ["Cu", "4i", 0.3189, 0, 0.0151], ["Pu", "2a", 0, 0, 0], ["Se", "4i", 0.1988, 0, 0.1692], ["Se", "4i", 0.4783, 0, 0.2305]], "relaxed_in": "r²SCAN+rVV10", "starting_structure": "a calculated one from the Alexandria database"}, "ground_state": {"method": "r²SCAN+rVV10", "program": "our DFT code", "energy_above_hull_meV_per_atom": 0, "magnetic_order": "antiferromagnetic"}, "notes_on_the_results": {"notes": ["Part of Pu 6d lies far down, among the s bands, which pull its lower mark down to −13.0 eV, and can pull its centre too, which comes out at −4.72 eV, so neither is given as a value.", "The highest energy at which Rb 4p holds most of the states is −11.17 eV, and the next band begins 5.95 eV above that.", "The remaining notes are on the crystal's structure and ground state.", "The ground state's moments on plutonium are the spins alone, without the orbital moments that spin–orbit coupling brings. The real moments on plutonium, and their order, may be quite different, or they may vanish.", "The ground state's band edges weren't searched for again with spin–orbit coupling, so its gap with that may be too wide."]}, "run_times": {"this_property": ["Our DFT code, r²SCAN+rVV10 single point with density of states (18 atoms, 4×4×4 k-mesh, 8×8×8 k-mesh for the density of states, spin-polarised): 5.3 min on 16 vCPUs (Intel Xeon)."]}}